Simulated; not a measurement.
{"formula": "Ca2AgP", "space_group": "P2_1/m", "property": "orbital make-up of the electronic states", "method": {"name": "r²SCAN, with Löwdin's projections of the states", "program": "our DFT code", "known_error": "In our tests on 61 crystals, our DFT code and VASP agreed within 0.05 eV on a centre and 1 point on a share nine times in ten, but another choice of orbitals often changes a share by 10 to 60% of itself, and typically moves a centre by 0.1 eV, or by 0.3 for an early metal's d and 0.7 for a metal's p."}, "notes": ["Our DFT code projects the states on free atoms' orbitals, made orthogonal by Löwdin's method, and our own script averages over energy, so counts and shares are approximate.", "A shell's centre is the mean energy of the middle 80% of its filled states, over all its element's atoms, and its marks are the means around their 10% and 90% points. Its count includes its share of the bonds, so a formally empty shell has one too.", "Energies are from the valence-band top, and states are counted down to −12 eV, or −17 for P 3p. A shell may have gaps between its marks, so its centre is a mean and needn't be a level. Weight in a distant band can pull a mark far out, and the centre too.", "The shares of the highest filled and the lowest empty state are means over any states that are degenerate with them. Those within 0.3 eV can differ, since a flatter band nearby can outweigh that state.", "The rest of the states lies in shells that aren't named, such as most elements' outer s, or in no orbital, as between the atoms. Most metals' empty p shells aren't projected on, so their neighbours' counts and shares take in part of that weight.", "The empty d shell of Ca is projected on for the shares, and not for the counts.", "The d shell of Ca is wide enough to take in part of the neighbours' states, so its weight in the filled states can be too high."], "caution": "The crystal's structure or ground state is in some doubt; see the notes after the results.", "values": {"filled_shells": {"Ag 4d": {"electrons_per_atom": 9.9, "centre_eV": -5.12, "lower_mark_eV": -5.3, "upper_mark_eV": -4.6}, "P 3p": {"electrons_per_atom": 4.8, "centre_eV": -2.44, "lower_mark_eV": -4.6, "upper_mark_eV": -1.0}}, "shares_within_0.3_eV_of_the_valence_band_top_percent": {"Ca 3d": 43, "P 3p": 23, "Ag 4d": 1, "the rest": 33}, "shares_within_0.3_eV_of_the_conduction_band_bottom_percent": {"Ca 3d": 68, "P 3p": 4, "the rest": 28}, "shares_of_the_highest_filled_state_percent": {"Ca 3d": 45, "P 3p": 24, "Ag 4d": 1, "the rest": 31}, "shares_of_the_lowest_empty_state_percent": {"Ca 3d": 70, "P 3p": 1, "the rest": 29}}, "structure": {"cell": {"a": 5.964, "b": 4.347, "c": 7.886, "beta": 110.04}, "sites": [["Ca", "2e", 0.2104, 0.25, 0.4296], ["Ca", "2e", 0.2293, 0.25, 0.9306], ["Ag", "2e", 0.6581, 0.25, 0.7833], ["P", "2e", 0.6672, 0.25, 0.2936]], "relaxed_in": "r²SCAN", "starting_structure": "a calculated one from the Open Quantum Materials Database"}, "ground_state": {"method": "r²SCAN", "program": "our DFT code", "energy_above_hull_meV_per_atom": 105, "magnetic_order": "none"}, "notes_on_the_results": {"notes": ["The remaining notes are on the crystal's structure and ground state.", "In r²SCAN, a gap as narrow as this crystal's is often half the real one, or less."]}, "run_times": {"this_property": ["Our DFT code, r²SCAN single point with density of states, 2 runs (8 atoms, 140 k-points, 1,040-point k-mesh for the density of states): 33 to 38 s each on 16 vCPUs (Intel Xeon).", "Of these, the runs added for the analysis of the shells (methods run: r²SCAN) used 10 vCPU-minutes.", "Of these, the runs added for the analysis of the band edges (methods run: r²SCAN) used 8.8 vCPU-minutes.", "A calculation may also rest on runs that weren't added for it."]}}